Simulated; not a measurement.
{"formula": "Cu3PO4", "space_group": "I-42m", "property": "surface energy and work function", "of": {"face": "(2 1 1)", "terminations": ["Cu, with CuO at 0.49 Å, half a plane of O at 0.88 Å and Cu at 0.97 Å beneath it as cut", "half a plane of O, with O at 1.17 Å beneath it as cut"]}, "method": {"name": "r²SCAN on a slab", "program": "dft"}, "notes": ["The cut isn't flat, but goes round some atoms.", "The cut breaks 21.9 Cu–O (2.10 Å) bonds per nm², for the two new faces together.", "The slab's two sides differ, so its energy and stress are their means, and any pair of numbers is in the order of the terminations.", "The slab is bare and stoichiometric. A learned potential (PET-OMat) chose its cut and starting positions, from which r²SCAN relaxed it, with its middle held.", "The remaining notes are on the crystal's structure and ground state.", "r²SCAN binds monovalent Cu in oxides too weakly against divalent Cu and the metal, by about 0.1 eV for each Cu atom in our test against measurement. So it makes Cu₂O unstable against CuO and Cu, though the real one is stable.", "r²SCAN puts Cu's and Ag's filled d levels too high, so such a compound's gap is typically 0.8 to 1.5 eV too narrow, and can close."], "caution": "Some of these results are doubtful; see the notes after them.", "values": {"mean_surface_energy_J_per_m2": null, "work_function_eV": null}, "structure": {"cell": {"a": 4.467, "c": 8.938}, "sites": [["Cu", "2a", 0, 0, 0], ["Cu", "4d", 0, 0.5, 0.25], ["P", "2b", 0, 0, 0.5], ["O", "8i", 0.3002, 0.3002, 0.1001]], "relaxed_in": "r²SCAN", "starting_structure": "a guess, made by putting other elements into a known structure and scaling its cell", "slab": {"atoms": 48, "thickness_A": 11.7, "surface_cell": {"a": 5.47, "b": 8.36, "gamma": 90.0}}}, "ground_state": {"method": "r²SCAN", "program": "dft", "energy_above_hull_meV_per_atom": 169, "magnetic_order": "none"}, "notes_on_the_results": {"notes": ["More than 3.5 Å below the face, neighbouring atoms move 1.1 Å against each other as the slab relaxes, so it may no longer be a piece of this crystal. So its figures are unreliable, and none is given as a value.", "The remaining notes are on the crystal's structure and ground state.", "The crystal's relaxation moved far from the starting structure."], "on_the_method": {"known_error": "None applies, since it gives no value."}}, "run_times": {"this_property": ["The learned potential PET-OMat, first guess at the structure, which DFT may not use (8 atoms): 9 s on 4 vCPUs (AMD EPYC).", "The learned potential PET-OMat, screening and relaxations of candidate slabs, 3 runs (at most 112 atoms): from 2.3 min (1 face) to 12 min (12 faces) on 16 vCPUs (AMD EPYC), summing to 18 min.", "r²SCAN relaxation in a fixed cell, 4 runs (cell with vacuum): from 52 s (32 atoms, 49 k-points, 6 steps) to 4.3 min (48 atoms, 35 k-points, 15 steps) on 16 vCPUs (AMD EPYC), summing to 8.1 min.", "r²SCAN single point, 6 runs: from 31 s (8 atoms, 2,380 k-points) to 1.9 min (48 atoms, 70 k-points, cell with vacuum) on 16 vCPUs (AMD EPYC), summing to 7.0 min.", "r²SCAN single point, 2 runs (8 atoms): 40 s (2,100 k-points) and 94 s (2,210 k-points) on 4 vCPUs (AMD EPYC).", "r²SCAN single point with band energies, 2 runs (cell with vacuum): 49 s (32 atoms, 100 k-points, bands at 38 k-points) and 2.8 min (48 atoms, 70 k-points, bands at 29 k-points) on 16 vCPUs (AMD EPYC).", "Together these used 10 vCPU-hours.", "These runs were for 4 cuts of its faces together."]}}